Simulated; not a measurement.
{"formula": "Zn2Fe3CrO8", "space_group": "R-3m", "property": "quasiparticle band gap", "method": {"name": "G₀W₀ from r²SCAN, without phonons or spin–orbit coupling, but for the values that name the coupling", "program": "VASP 6.6.1", "known_error": "In our tests on 16 magnetic insulators of 3d metals, G₀W₀ from r²SCAN missed the measured gap, mostly an optical one, by 0.35 eV on average and by 1.1 at worst, and was usually too narrow."}, "notes": ["The least direct gap is taken within one spin.", "VASP gives the quasiparticle levels, in the ground state's magnetic order, and our own scripts extrapolate them in k-points and basis and interpolate them between k-points.", "Coordinates of k are in the reciprocal axes of the conventional cell.", "The remaining notes are on the crystal's structure and ground state.", "r²SCAN+U can choose the wrong magnetic order, or give one to a crystal that really has none."], "caution": "Some of these results are doubtful; see the notes after them.", "values": {"band_gap_eV": 2.14, "gap_type": "indirect", "valence_top_at": "zone-boundary point k = (0, 0.5, 1)", "conduction_bottom_at": "Γ", "least_direct_gap_eV": 2.27, "least_direct_gap_at": "zone-boundary point k = (0, 0, 1.5)", "numerical_error_eV": 0.07, "band_gap_with_spin_orbit_eV": 2.14, "band_gap_in_r²SCAN_eV": 0.97, "distance_between_the_two_spins'_valence_tops_eV": 0.53, "distance_between_the_two_spins'_conduction_bottoms_eV": 1.55, "quasiparticle_weight_at_valence_top": 0.65, "quasiparticle_weight_at_conduction_bottom": 0.66}, "structure": {"cell": {"a": 5.958, "c": 14.552}, "sites": [["Zn", "6c", 0, 0, 0.3745], ["Fe", "9d", 0.5, 0, 0.5], ["Cr", "3a", 0, 0, 0], ["O", "6c", 0, 0, 0.2399], ["O", "18h", 0.1522, 0.8478, 0.0851]], "relaxed_in": "r²SCAN+U (U = 2.5 eV on Fe and 1 eV on Cr)", "starting_structure": "a calculated one from the Materials Project"}, "ground_state": {"method": "r²SCAN+U", "program": "our DFT code", "energy_above_hull_meV_per_atom": 0, "band_gap_eV": 1.82, "magnetic_order": "ferrimagnetic"}, "notes_on_the_results": {"notes": ["The d orbitals of Cr and Fe are filled as in the ground state, but neither r²SCAN nor G₀W₀ has a U.", "Both edges belong to the minority spin.", "The valence top of the minority spin lies 0.53 eV above the other spin's, and the conduction bottom of the minority spin lies 1.55 eV below the other spin's. The two bottoms lie 1.61 eV apart in r²SCAN+U and 2.13 eV apart in r²SCAN.", "By their charge within the atoms' spheres, the states at the top are 68% Cr d and 18% O p, and those at the bottom 77% Fe d. Those at the other spin's bottom are 17% O s, 12% Zn s and 11% Cr d. In these runs r²SCAN's own gap is 0.97 eV, and these two states lie 1.05 eV apart in it. The electrons' permittivity ε∞, in the RPA on r²SCAN's orbitals, is 6.3 on the finest mesh. The quasiparticles' weights Z are 0.65 at the top and 0.66 at the bottom.", "Convergence: meshes of 4 and 8 k-points, with the screening and the empty bands cut off at 100 eV, put the two edge states 2.52 eV apart. Extrapolating the mesh changes that by +0.02 eV, and extrapolating the basis by −0.39 eV. These steps are numerical, and only their sum is G₀W₀'s gap. The basis's effect was found on a coarse mesh, with cutoffs of up to 370 eV, and carried to these states by a fit on their orbitals. The gap's numerical error is about ±0.07 eV, mostly from the basis. The error of the conduction bottoms' distance is about ±0.07 eV.", "With spin–orbit coupling and the spins along c, the gap is 2.14 eV and the two spins' conduction bottoms lie 1.56 eV apart. The shifts are those of like states in self-consistent r²SCAN+U, at the edges' k-points and others near them in energy. That run has a U of 4 eV, starts from the collinear filling of the d orbitals, and tries no other."]}, "run_times": {"this_property": ["VASP, G₀W₀@r²SCAN quasiparticle energies with ground states in r²SCAN+U and r²SCAN, 2 runs (14 atoms, 416 bands, 100 eV screening cutoff, spin-polarised): 2.6 min (4 k-points) and 7.8 min (2×2×2 k-mesh) on 16 vCPUs.", "VASP, G₀W₀@r²SCAN quasiparticle energies with ground states in r²SCAN+U and r²SCAN, 2 runs (14 atoms, 4 k-points, spin-polarised): 19 min (1,504 bands, 260 eV screening cutoff) and 54 min (2,496 bands, 370 eV screening cutoff) on 32 vCPUs (AMD EPYC).", "VASP, r²SCAN+U band energies with and without spin–orbit coupling, including ground states in r²SCAN+U and r²SCAN (14 atoms, 4 k-points, spin-polarised): 14 min on 16 vCPUs (AMD EPYC).", "Together these used 45 vCPU-hours."]}}